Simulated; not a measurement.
{"film": "amorphous LaAlO₃", "guest": "Ta", "method": "Plane-wave PAW DFT in our DFT code, at Γ, in fixed periodic cells with one added atom of the guest. Many starts were proposed by a learned potential, and r²SCAN found every structure here, with a cutoff of 330 eV, coarse grids and a held total spin. Energies are single points at those structures, with a free spin and the program's search for lower electronic states, in r²SCAN, r²SCAN+rVV10 and PBEsol at 570 eV, and in HSE06 and DD-PBE0 at 510 eV. (The cutoffs are smooth, and the program's warnings quote their upper ends, 10% higher.) Another method may prefer another site, spin or path than r²SCAN's. DD-PBE0 is PBE0 with 1/ε∞ of exact exchange, here 0.29. A full shell with a wide gap was tested for a magnetic state only in r²SCAN. There is no spin–orbit coupling, and no thermal or zero-point term. A cell's highest filled and lowest empty Kohn–Sham levels are given where they lie at the guest, shifted for its images, which can put them outside the gap.", "cells": "The film is modelled by 6 periodic cells, with no surface, which were chosen from 8 for a low energy and a wide gap. First the learned potential PET-MAD-S 1.6 quenched them from the melt at a median rate of about 60 K/ps, with springs to keep hot anions from pairing. r²SCAN, in an earlier build of our DFT code, then aged each by keeping whichever of over 100 local disturbances lowered it, and r²SCAN+rVV10 relaxed it to zero stress. This record uses 2 of them.", "check_against_measurements": "We found no measured energy of solution or charge level to check these against. Ten ions' bonds in silica, two silicate glasses and As₂Se₃ were a mean of 3.7% from those in X-ray absorption, and mostly too long, which missed our mark of 3%. The measured ions have compensating charges nearby, which these lack, and six are in a glass of another composition.", "known_errors": "Cells scatter by a median 0.14 eV, and in 10 trials another seed's first search moved the stablest energy by a mean of 0.15 eV (each about 6% of a typical one), and at worst by 0.65 eV. In cells four times as large, 9 energies at charge +1 moved by a mean of 0.02 eV (about 1%), 16 at +2 by 0.10 eV (2%), and 10 at higher charges by 0.25 eV (5%), and at worst by 0.53 eV. About a tenth of charged sites have a potential that is centred away from the guest, and can be further off. VASP's r²SCAN, at the same structures, differed from 21 energies of solution by a mean of 0.04 eV (1.5%). A search twice as hard found a site over 0.1 eV lower for 16 of 81 charges, and ended that much higher for 3. Real films have rarer and deeper sites, and other defects, than a few small cells do, and their density may differ.", "film_alone": {"atoms_in_a_cell": {"Al": 21, "La": 21, "O": 63}, "density_g_per_cm3": 4.99, "r²SCAN_permittivity_at_Γ_as_a_median_of_three_cells": {"static": 16.14, "optical": 3.48}, "gap_at_Γ_eV": {"r²SCAN": 4.15, "r²SCAN+rVV10": 4.06, "PBEsol": 3.61, "HSE06": 5.2, "DD-PBE0": 6.3}}, "definitions": "An energy of solution is that of moving one atom from its own crystal (bcc Ta, relaxed in each semilocal method on a dense mesh), or from the vacuum, to the lowest site found in a cell. Any electrons go to or from the middle of that method's gap. A real contact sets another Fermi level, and each eV higher adds the charge × 1 eV, so a negative energy needn't mean that the metal dissolves. A charge is the whole cell's, and needn't be the guest's oxidation state. Its images are corrected by Kumagai and Oba's scheme. Charges from 0 to +5 were tried. A learned potential relaxed over 100 starts in a cell, in its voids and its bonds, and at each charge r²SCAN relaxed the lowest few and some others. In cell 1 r²SCAN also started from low sites found there for Cr, W and Zn. In cell 2 r²SCAN also started from low sites found there for Ir and W. The guest replaces no atom, so a slow reaction with the film could end lower. A charge has values only if r²SCAN leaves no loose electron, hole or spin in the film in at least half of the cells, though the film's own bonds may take up or give a pair of electrons. A level under 0 or over the gap lies in a band. Two of the film's atoms count as bonded up to 0.33 Å over their covalent radii's sum, unless both are Si, Ge, B or P and they share two or more N, O or C neighbours. A bond is listed as broken or made only if their distance also changes by over 0.5 Å, and a metal's contacts with metals, Si or Ge aren't listed.", "stablest_charge_at_mid-gap": {"r²SCAN": "+5", "r²SCAN+rVV10": "+5", "PBEsol": "+5", "HSE06": "+5", "DD-PBE0": "+5"}, "its_mean_energy_of_solution_eV": {"from_its_crystal": {"r²SCAN": -2.35, "r²SCAN+rVV10": -2.68, "PBEsol": -2.47}, "from_the_free_atom": {"r²SCAN": -10.27, "r²SCAN+rVV10": -10.99, "PBEsol": -11.41, "HSE06": -10.74, "DD-PBE0": -11.09}}, "references'_moments_μB": {"the_free_atom": 3.0}, "mean_charge_levels_over_the_valence_edge_eV": {"r²SCAN": {"+5/+4": 2.87, "+4/+3": 3.04, "+3/+2": 3.16, "+2/+1": 3.54, "+1/0": 3.71}, "r²SCAN+rVV10": {"+5/+4": 2.82, "+4/+3": 3.07, "+3/+2": 3.14, "+2/+1": 3.51, "+1/0": 3.69}, "PBEsol": {"+5/+4": 2.65, "+4/+3": 2.85, "+3/+2": 3.02, "+2/+1": 3.15, "+1/0": 3.39}, "HSE06": {"+5/+4": 3.63, "+4/+3": 3.71, "+3/+2": 3.98, "+2/+1": 4.25, "+1/0": 4.46}, "DD-PBE0": {"+5/+4": 4.25, "+4/+3": 4.33, "+3/+2": 4.61, "+2/+1": 4.87, "+1/0": 5.09}}, "methods_agree_on": {"the_stablest_charge": true, "the_sign_from_its_crystal": true, "the_sign_from_the_free_atom": true}, "by_charge": {"0": {"mean_from_its_crystal_eV": {"r²SCAN": 3.59, "r²SCAN+rVV10": 3.39, "PBEsol": 3.56}, "mean_from_the_free_atom_eV": {"r²SCAN": -4.33, "r²SCAN+rVV10": -4.91, "PBEsol": -5.38, "HSE06": -3.71, "DD-PBE0": -3.69}, "r²SCAN_lowest_sites": {"cell 1": {"from_its_crystal_eV": 3.95, "film's_bonds_changed": {"broken": {"Al–O": 4, "La–O": 3}, "made": {"Al–O": 3, "La–O": 8}}, "neighbours_Å": "O 1.91, O 2.01, O 2.11", "guest's_Bader_charge_e": 0.57, "cell's_moment_μB": 1.0, "guest's_Hirshfeld_moment_μB": 0.53, "highest_filled_level": {"over_the_film's_valence_edge_eV": 2.83, "share_on_the_guest": 0.44}, "atoms_within_3.6_Å_of_the_guest_xyz": "O -1.33 0.09 -1.37; O 0.86 0.11 1.81; O 1.94 0.15 -0.81; Al -0.76 -0.61 2.45; Al 2.11 -1.19 -1.98; O 1.17 -2.61 -1.50; Al 2.34 1.89 -1.21; La 0.04 2.58 1.99; Al -2.54 -1.07 -2.05; O 2.49 2.38 0.50"}, "cell 2": {"from_its_crystal_eV": 3.22, "film's_bonds_changed": {"broken": {"Al–O": 2, "La–O": 11}, "made": {"Al–O": 3, "La–O": 10}}, "neighbours_Å": "O 1.92, O 1.99, O 2.08, O 2.94", "guest's_Bader_charge_e": 0.83, "cell's_moment_μB": 1.0, "guest's_Hirshfeld_moment_μB": 0.28, "highest_filled_level": {"over_the_film's_valence_edge_eV": 3.13, "share_on_the_guest": 0.45}, "atoms_within_3.6_Å_of_the_guest_xyz": "O 1.50 0.31 -1.16; O -1.25 0.97 1.21; O -0.89 -1.64 0.91; Al 1.67 -1.19 -2.09; O 0.82 -2.48 -1.34; Al 0.08 -2.77 1.84; La 1.58 2.76 -1.13; La -2.54 2.22 -0.21; La 0.10 2.63 2.18; La -0.86 0.77 -3.37; La -1.46 -3.03 -1.23"}}}, "+1": {"mean_from_its_crystal_eV": {"r²SCAN": 1.95, "r²SCAN+rVV10": 1.73, "PBEsol": 1.98}, "mean_from_the_free_atom_eV": {"r²SCAN": -5.97, "r²SCAN+rVV10": -6.57, "PBEsol": -6.96, "HSE06": -5.57, "DD-PBE0": -5.63}, "r²SCAN_lowest_sites": {"cell 1": {"from_its_crystal_eV": 2.22, "charge_correction_in_that_eV": 0.04, "film's_bonds_changed": {"broken": {"Al–O": 1, "La–O": 7}, "made": {"La–O": 12}}, "neighbours_Å": "O 2.02, O 2.04, O 2.13, O 2.13", "guest's_Bader_charge_e": 1.3, "cell's_moment_μB": 2.0, "guest's_Hirshfeld_moment_μB": 0.98, "highest_filled_level": {"over_the_film's_valence_edge_eV": 3.42, "share_on_the_guest": 0.41}, "atoms_within_3.6_Å_of_the_guest_xyz": "O 0.13 -1.38 -1.48; O 1.04 -0.39 1.72; O -1.95 0.47 -0.70; O -0.12 2.03 0.64; La -1.17 -1.66 2.25; O -0.22 1.43 -2.89; Al -0.70 -2.94 -1.22; Al 2.60 -1.17 1.63; La -1.31 2.90 -1.18; Al -3.36 0.44 0.40; La 2.09 2.44 1.14; La -1.74 -0.36 -3.10; O -1.64 -3.17 0.28"}, "cell 2": {"from_its_crystal_eV": 1.68, "charge_correction_in_that_eV": 0.13, "film's_bonds_changed": {"broken": {"Al–O": 3, "La–O": 9}, "made": {"Al–O": 2, "La–O": 7}}, "neighbours_Å": "O 1.90, O 1.99, O 2.05, O 2.10", "guest's_Bader_charge_e": 1.52, "cell's_moment_μB": 0, "highest_filled_level": {"over_the_film's_valence_edge_eV": 2.45, "share_on_the_guest": 0.39}, "atoms_within_3.6_Å_of_the_guest_xyz": "O 1.18 1.42 0.43; O -1.28 1.07 1.08; O 0.59 -1.68 -1.02; O -1.06 -1.56 0.92; Al 1.51 -0.58 -2.07; Al -0.09 -2.73 1.81; La 0.14 2.71 2.14; La -2.62 2.38 -0.27; La -1.58 -2.92 -1.32"}}}, "+2": {"mean_from_its_crystal_eV": {"r²SCAN": 0.49, "r²SCAN+rVV10": 0.25, "PBEsol": 0.63}, "mean_from_the_free_atom_eV": {"r²SCAN": -7.43, "r²SCAN+rVV10": -8.05, "PBEsol": -8.3, "HSE06": -7.21, "DD-PBE0": -7.35}, "r²SCAN_lowest_sites": {"cell 1": {"from_its_crystal_eV": 0.51, "charge_correction_in_that_eV": 0.31, "film's_bonds_changed": {"broken": {"Al–O": 1, "La–O": 7}, "made": {"La–O": 11}}, "neighbours_Å": "O 1.91, O 2.01, O 2.04, O 2.17, O 2.92", "guest's_Bader_charge_e": 1.66, "cell's_moment_μB": 1.0, "guest's_Hirshfeld_moment_μB": 0.5, "highest_filled_level": {"over_the_film's_valence_edge_eV": 2.99, "share_on_the_guest": 0.46}, "atoms_within_3.6_Å_of_the_guest_xyz": "O 0.85 -0.83 1.50; O 0.12 -1.45 -1.39; O -0.22 1.93 0.61; O -2.05 0.35 -0.62; O -0.26 1.33 -2.58; La -1.35 -1.67 2.36; Al 2.53 -1.28 1.69; Al -0.73 -3.00 -1.17; La 2.03 2.52 1.08; La -1.56 2.87 -1.08; Al -3.44 0.34 0.47; La -1.81 -0.42 -3.01; O -1.63 -3.12 0.35"}, "cell 2": {"from_its_crystal_eV": 0.47, "charge_correction_in_that_eV": 0.47, "film's_bonds_changed": {"broken": {"La–O": 4}, "made": {"La–O": 4}}, "neighbours_Å": "O 1.89, O 2.01, O 2.07, O 2.12, O 2.55", "guest's_Bader_charge_e": 1.63, "cell's_moment_μB": 1.0, "guest's_Hirshfeld_moment_μB": 0.51, "highest_filled_level": {"over_the_film's_valence_edge_eV": 2.55, "share_on_the_guest": 0.47}, "atoms_within_3.6_Å_of_the_guest_xyz": "O -0.34 0.03 -1.86; O 1.91 0.56 -0.27; O -0.17 1.13 1.72; O -2.08 0.39 0.12; O 1.41 -1.38 1.62; Al -1.88 0.75 1.85; Al 2.71 -0.81 0.55; La 0.59 3.19 0.36; La 0.53 -3.34 0.20; Al -0.27 -1.07 -3.22; La -2.31 1.76 -1.96; La 2.12 1.17 -2.64"}}}, "+3": {"mean_from_its_crystal_eV": {"r²SCAN": -0.6, "r²SCAN+rVV10": -0.86, "PBEsol": -0.58}, "mean_from_the_free_atom_eV": {"r²SCAN": -8.51, "r²SCAN+rVV10": -9.16, "PBEsol": -9.51, "HSE06": -8.6, "DD-PBE0": -8.81}, "r²SCAN_lowest_sites": {"cell 1": {"from_its_crystal_eV": -0.75, "charge_correction_in_that_eV": 0.75, "film's_bonds_changed": {"broken": {"Al–O": 1, "La–O": 7}, "made": {"La–O": 11}}, "neighbours_Å": "O 1.89, O 1.95, O 1.96, O 2.08, O 2.95", "guest's_Bader_charge_e": 2.02, "cell's_moment_μB": 0, "highest_filled_level": {"over_the_film's_valence_edge_eV": 1.77, "share_on_the_guest": 0.55}, "lowest_empty_level": {"over_the_film's_valence_edge_eV": 3.52, "share_on_the_guest": 0.34}, "atoms_within_3.6_Å_of_the_guest_xyz": "O 0.92 -0.66 1.51; O -0.04 1.85 0.62; O 0.19 -1.40 -1.36; O -1.95 0.37 -0.62; O -0.18 1.37 -2.61; La -1.26 -1.74 2.43; Al -0.64 -2.98 -1.18; Al 2.60 -1.21 1.69; Al -3.36 0.39 0.47; La -1.42 2.92 -1.08; O -1.53 -3.08 0.36; La -1.73 -0.37 -3.04"}, "cell 2": {"from_its_crystal_eV": -0.44, "charge_correction_in_that_eV": 0.96, "film's_bonds_changed": {"broken": {"La–O": 6}, "made": {"La–O": 4}}, "neighbours_Å": "O 1.88, O 1.97, O 1.98, O 2.05, O 2.34, O 2.74", "guest's_Bader_charge_e": 2.18, "cell's_moment_μB": 0, "highest_filled_level": {"over_the_film's_valence_edge_eV": 2.28, "share_on_the_guest": 0.37}, "atoms_within_3.6_Å_of_the_guest_xyz": "O -0.26 0.29 -1.84; O -1.03 -1.65 0.32; O 1.83 0.75 -0.19; O -0.12 1.18 1.68; O -2.23 0.68 0.20; O 1.57 -1.32 1.82; Al -1.84 0.98 1.89; Al 2.68 -0.61 0.63; La 0.79 -3.09 0.35; Al -0.22 -0.89 -3.16; O 0.12 -2.45 -2.41; La 0.60 3.36 0.48; La -2.32 1.88 -1.86"}}}, "+4": {"mean_from_its_crystal_eV": {"r²SCAN": -1.56, "r²SCAN+rVV10": -1.89, "PBEsol": -1.63}, "mean_from_the_free_atom_eV": {"r²SCAN": -9.48, "r²SCAN+rVV10": -10.19, "PBEsol": -10.56, "HSE06": -9.7, "DD-PBE0": -10.0}, "r²SCAN_lowest_sites": {"cell 1": {"from_its_crystal_eV": -1.59, "charge_correction_in_that_eV": 1.24, "film's_bonds_changed": {"broken": {"Al–O": 2, "La–O": 17}, "made": {"Al–O": 3, "La–O": 20}}, "neighbours_Å": "O 1.85, O 1.94, O 1.98, O 2.06, O 2.08, O 2.20", "guest's_Bader_charge_e": 2.97, "cell's_moment_μB": 1.0, "guest's_Hirshfeld_moment_μB": 0.05, "atoms_within_3.6_Å_of_the_guest_xyz": "O 1.77 0.29 -0.44; O 0.38 -0.91 1.67; O -0.27 1.78 0.81; O -0.12 -1.66 -1.21; O -2.07 -0.06 -0.13; O -0.32 1.00 -1.93; Al 2.09 -1.30 2.05; Al 0.95 2.23 -2.15; La -2.04 -0.68 -2.66; La -2.02 2.67 -0.72; Al -0.90 -3.26 -1.08; La 2.09 2.55 1.35; Al -3.43 0.26 1.03"}, "cell 2": {"from_its_crystal_eV": -1.53, "charge_correction_in_that_eV": 1.62, "film's_bonds_changed": {"broken": {"La–O": 18}, "made": {"Al–O": 2, "La–O": 14}}, "neighbours_Å": "O 1.88, O 1.91, O 1.97, O 1.97, O 2.17, O 2.70", "guest's_Bader_charge_e": 2.66, "cell's_moment_μB": 1.0, "guest's_Hirshfeld_moment_μB": 0.28, "highest_filled_level": {"over_the_film's_valence_edge_eV": 2.27, "share_on_the_guest": 0.21}, "atoms_within_3.6_Å_of_the_guest_xyz": "O -0.86 -1.67 -0.06; O 1.84 -0.18 -0.45; O 0.05 0.95 1.72; O -0.37 0.53 -1.86; O -2.04 0.71 0.20; O 1.33 -1.54 1.78; Al -1.70 1.20 1.86; Al 2.75 -1.23 0.75; Al -0.33 -0.50 -3.30; La 2.19 1.51 -2.26; O 0.12 -2.13 -2.85; La -3.28 -1.40 0.44"}}}, "+5": {"mean_from_its_crystal_eV": {"r²SCAN": -2.35, "r²SCAN+rVV10": -2.68, "PBEsol": -2.47}, "mean_from_the_free_atom_eV": {"r²SCAN": -10.27, "r²SCAN+rVV10": -10.99, "PBEsol": -11.41, "HSE06": -10.74, "DD-PBE0": -11.09}, "r²SCAN_lowest_sites": {"cell 1": {"from_its_crystal_eV": -2.46, "charge_correction_in_that_eV": 2.05, "film's_bonds_changed": {"broken": {"Al–O": 2, "La–O": 16}, "made": {"Al–O": 3, "La–O": 18}}, "neighbours_Å": "O 1.85, O 1.95, O 1.99, O 2.06, O 2.08, O 2.18", "guest's_Bader_charge_e": 3.0, "cell's_moment_μB": 0, "atoms_within_3.6_Å_of_the_guest_xyz": "O 1.77 0.29 -0.45; O 0.37 -0.94 1.66; O -0.25 1.76 0.89; O -0.12 -1.65 -1.22; O -2.07 -0.03 -0.17; O -0.33 1.03 -1.90; Al 2.09 -1.35 2.01; Al 0.94 2.22 -2.23; La -2.02 2.65 -0.79; La -2.01 -0.66 -2.71; La 2.14 2.55 1.23; Al -0.90 -3.27 -1.12; Al -3.43 0.24 0.99"}, "cell 2": {"from_its_crystal_eV": -2.24, "charge_correction_in_that_eV": 2.53, "film's_bonds_changed": {"broken": {"La–O": 17}, "made": {"Al–O": 2, "La–O": 12}}, "neighbours_Å": "O 1.84, O 1.92, O 1.92, O 1.98, O 2.13, O 2.60", "guest's_Bader_charge_e": 2.93, "cell's_moment_μB": 0, "atoms_within_3.6_Å_of_the_guest_xyz": "O -0.81 -1.66 0.01; O -0.28 0.71 -1.76; O 1.87 -0.05 -0.42; O 0.16 1.33 1.45; O -1.99 0.73 0.25; O 1.31 -1.31 1.82; Al -1.60 1.36 1.86; Al 2.77 -1.07 0.81; Al -0.25 -0.35 -3.23; O 0.18 -1.96 -2.74; La -3.28 -1.33 0.56"}}}}, "doubts": ["Some of these results are doubtful; see the notes after them."], "notes_on_the_results": {"doubts": ["At charge +1 in cell 1, in r²SCAN, r²SCAN+rVV10, PBEsol, HSE06 and DD-PBE0, much of the spin lies in the film, away from the guest.", "At charge +2 in cell 1, the charge may only just stay at the guest, as it didn't in the search's first look, which can have been at another site.", "At charge +4 in cell 1, in r²SCAN, r²SCAN+rVV10, PBEsol, HSE06 and DD-PBE0, an electron lies in the film, away from the guest."]}, "run_times": ["the guest's starting places, by geometry alone, 2 runs: 4 to 7 s each on 4 vCPUs (AMD EPYC 9755).", "relaxations with a learned potential, and not DFT, 24 runs (106 atoms): 5 to 24 s each on one shared H100.", "relaxations at each charge, in r²SCAN at the searches' cutoff, in our DFT code, 2 runs (106 atoms): 206 to 307 s each on one H100.", "relaxations at each charge, in r²SCAN at the searches' cutoff, in our DFT code, 14 runs (106 atoms): 168 to 5,691 s each on 4 vCPUs (AMD EPYC, AMD EPYC 9755, Intel Xeon).", "relaxations of the film with the guest taken out, in r²SCAN at the searches' cutoff, in our DFT code, 5 runs (105 atoms): 260 to 2,017 s each on 4 vCPUs (AMD EPYC, AMD EPYC 9755, Intel Xeon).", "single points in r²SCAN, with the search for lower states, in our DFT code, 5 runs (105 atoms): 136 to 487 s each on 8 vCPUs (AMD EPYC 9755).", "single points in r²SCAN, then r²SCAN+rVV10, then PBEsol, with the search for lower states, in our DFT code, 14 runs (105 to 106 atoms): 85 to 848 s each on 8 vCPUs (AMD EPYC, AMD EPYC 9755, Intel Xeon).", "single points in HSE06, then DD-PBE0, with the search for lower states, in our DFT code, 2 runs (105 atoms): 16 to 19 s each on one H200.", "single points in HSE06, then DD-PBE0, with the search for lower states, in our DFT code, 11 runs (106 atoms): 30 to 57 s each on one H100.", "single points in HSE06, then DD-PBE0, with the search for lower states, in our DFT code (106 atoms): 240 s on 16 vCPUs (Intel Xeon 6975P-C).", "the free atom in r²SCAN, in our DFT code (1 atoms): 185 s on 8 vCPUs (Intel Xeon).", "the free atom in r²SCAN+rVV10, in our DFT code (1 atoms): 312 s on 8 vCPUs (Intel Xeon).", "the free atom in PBEsol, in our DFT code (1 atoms): 91 s on 8 vCPUs (AMD EPYC).", "the free atom in HSE06, in our DFT code (1 atoms): 146 s on 8 vCPUs (AMD EPYC).", "the free atom in DD-PBE0, in our DFT code (1 atoms): 371 s on 8 vCPUs (Intel Xeon Platinum 8259CL).", "the guest's own crystal, relaxed in r²SCAN, in our DFT code (1 atoms): 25 s on 8 vCPUs (Intel Xeon).", "the guest's own crystal, relaxed in r²SCAN+rVV10, in our DFT code (1 atoms): 25 s on 8 vCPUs (Intel Xeon).", "the guest's own crystal, relaxed in PBEsol, in our DFT code (1 atoms): 19 s on 8 vCPUs (AMD EPYC)."]}